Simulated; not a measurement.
{"film": "IrAl", "face": "IrAl(110)", "precursor": "IrCp(CO)2", "co_reactants": ["Al(CH3)3"], "abbreviations": {"CpH": "cyclopentadiene, C5H6", "Cp": "cyclopentadienyl, C5H5"}, "about": "A calculated cycle of thermal atomic layer deposition (ALD), in growth on one face of the film itself, so it says nothing of nucleation on another material. Its values are calculated, and use a measurement only where they say so. The precursor and the process may never have been tried, and volatility wasn't calculated. * marks an adsorbed species, (g) a gas and (s) a solid. Formulas show which atoms are joined, and no multiple bonds.", "caveat": "In rev-vdW-DF2's tests of this slab with Cl, CO and an adatom, a finer k-mesh than the energies' moved an energy of adsorption by up to 0.04 eV (2.2%), a wider cell (where the site was the same) by 0.02 eV (1.0%), and more held layers by 0.08 eV (4.1%), where the percentages are of those energies' mean size.", "series": ["Thermal ALD on IrAl(110) with Al(CH3)3, in which the metal's precursor changes", "Thermal ALD on IrAl(110) from IrCp(CO)2, in which the co-reactant changes", "Thermal ALD from IrCp(CO)2 and Al(CH3)3, in which the film or its face changes"], "conditions": "IrCp(CO)2 at 10 Pa for 2 s, then Al(CH3)3 at 100 Pa for 10 s, each followed by 5 s in vacuum. Single Al(CH3)3 units are in equilibrium with larger molecules, which are taken to land as such units with no barrier.", "method": {"slab": "The slab was cut from the crystal at rev-vdW-DF2's lattice (a = 3.006 Å), and is 6.5 Å thick, with its lowest 50% of atoms held and Al and Ir outermost. In rev-vdW-DF2 it had the lowest surface energy, by only 1 to 3%, of 8 endings of 5 low-index faces that aren't polar, each in its smallest cell, at chemical potentials midway between those of the film's equilibria with its two neighbouring solids.", "dft": "Plane-wave PAW DFT in our DFT code. Each adsorbed fragment and each step was calculated alone on a slab about 11 to 14 Å wide. Learned potentials proposed poses and paths, and rev-vdW-DF2 gave the structures and the adsorbates' harmonic vibrations. r²SCAN+rVV10, optB88-vdW and RPBE are single points on those. optB88-vdW is close kin to rev-vdW-DF2, so their agreement shows little. RPBE has no dispersion, and can leave a molecule unbound on those structures, which acts as a false barrier to its landing, so its kinetics means little for bulky precursors.", "network": "The steps were listed by rule: the loss of each ligand, the scissions of small fragments, chosen transfers of H and of ligands, and the ways to volatile products. A step outside that list may be faster. A metal complex or silane that any of our cycles doses is taken only in the pose in which it lands, even where a step makes it on the face. Some have a form that is lower by 0.2 to about 2 eV, so such a step can be far too slow. A larger ligand breaks down only by the one or two routes that a rough search with the learned potential PET-MAD found easiest, and takes H in one order. That choice matters: for one Ru precursor, adding other cycles' carbon fragments cut the growth 7 to 600 times, and the precursor's own deposition thousands of times. The co-reactant by itself runs on all this cycle's steps, which depend on the precursor's ligands, so its own deposit, and whether growth counts as self-limited, can differ greatly between cycles on one face.", "rates": "Harmonic transition-state theory, on the adsorbates' own modes less a saddle's lowest, with those under 50 cm⁻¹ raised to that, and ideal gases with their full entropy. There's no tunnelling, and equivalent paths count once. Diffusion and a molecule's landing in its adsorbed state are assumed to have no barrier. An atom joins or leaves a solid, with no barrier, as a bare adatom. On a flat face a lone one usually lies well above the solid, so the last ligand may leave more easily at a real step or island. A metal atom can also do so with one of the face's O, as at a kink, and in a further run with one halogen. Either can give etching, which may or may not be real. Where DFT's layers of a compound film's own elements, or of Al or Zn, gather into islands, atoms also pass straight between those and the solids, which can speed etching as well as growth, though a step's values are a lone adatom's. Other atoms first have to leave theirs.", "simulation": "Our own mean-field rate equations, with 15 sites a nm² and nothing fitted to measurements, ran from the clean face for up to 100 cycles. Residues can go on building up for thousands, so even a growth that isn't marked as still changing may later fall, or stop. By-products never return, one with a metal, Si or B but no C or H leaves no faster than its vapour pressure in that functional allows (where it isn't also a reactant, and the calculated solids and 100 Pa of O2 can make it up; RPBE's is often many powers of ten above the others', and can give false etching), and the face keeps its structure. In a cycle, residues stay on top and block the face, and a solid that their chemical potentials favour is only noted. The precursor was also run by itself, on the steps that all its cycles on this face share, and once more with its metal's carbides, nitrides, oxides and phosphides free to grow and one atomic layer of the film within reach. Any carbon of its own can also become graphite, with no barrier, in a third such run, and in no other. In those three its own O, and its N except on a nitride, are crowded as its other fragments are. No other solid has a surface of its own, so the model can miss the growth of an oxide that ends a real window. The cycles ended sooner only where they repeated exactly, or were very slow to integrate. Any others are marked as still changing if their deposit varied by over 5% plus 0.005 atoms a nm² in the last 30, unless they swing. A swing's mean can depend on the time steps. The metal and each calculated compound of the film's two elements can grow, with no barrier to nucleation or to mixing, though a bare metal atom reaches a compound only through its pure solid, and one atomic layer of the earlier film can react in each cycle, or in the whole of a reactant's run by itself. Many windows rest on that depth. Bare foreign adatoms that are under 1e-20 a site name no solid, unless the face also holds islands of them, or bare carbon chains.", "crowding": "A fragment's binding weakens as in DFT's layers of it, or of one with the same two or more atoms other than H, and steeply beyond the densest, which a small cell can make too sharp for a large ligand. Any other, and NH3, is raised by the layer's spreading pressure times its van der Waals footprint, and if it's volatile by at most its binding. Any attraction in DFT's layers is left out, unless single atoms gather into islands. A gas with a calculated vapour pressure counts as volatile above 1e-4 Pa, a sharp switch that can itself start or stop the growth. Only this cycle's own layers lend their curves, so another cycle on this face may crowd the same fragment differently. A molecule that may lie on top of the layer takes almost no room, so one that evaporates slowly can pile up past a layer. A metal complex's saddle is raised as its reactants are, and any other by the mean of its two sides. There are no hydrogen bonds between unlike species, so NH3 and H2O are hindered too much. In 5678 of our rev-vdW-DF2 calculations of a fragment or a saddle in a layer of another, made after this rule was chosen, the mean rise was 0.52 eV, and 0.80 eV by this rule, whose mean error was 0.50 eV (77% of the rises' mean size). 40% of those layers were of O, CO, Cl or F, and 75% on pure metals. A full layer can jam, since a step's products need their whole size in it, which can give a false lack of growth. Growth can be very sensitive to those sizes: making one residue 7% smaller cut one cycle's a hundredfold, and giving fragments that differ only in H their own sizes, in place of one, moved some onsets by over 200 K, in several functionals alike. The model also assumes that H crowds only H, that bare metal atoms crowd only each other, that a co-reactant's own O, N, halogen, Si, B, Al or Zn species crowd only each other (but for O beside a halide or oxide precursor), and that all the rest crowd each other. In DFT's layers those groups do crowd each other. The assumption stands in for a real layer's defects and for reactions on top of it, so the groups' amounts can add up to more than a real face holds. One further run has a single group. Where a layer was calculated in two cells, and its lone fragment binds more strongly in the wider one than in the narrower, that gain is left out, as is any smaller repulsion."}, "checks_against_measurements": ["This model missed our pass mark against published processes (70% of each outcome right, and temperatures within 50 K, better than guessing their median and 75% in order). So did an earlier version, whose cases guided its changes. It ran at its own doses, on flat faces, and is fitted to no case, but wasn't built blind to any. Growth counted, self-limited or not, at any temperature that the paper tried, unless one foreign solid stayed favoured. The figures are rev-vdW-DF2's. Its new cases are too few for a pass. Of 6 processes that grew the metal, it grew it in 3, but all of those are just old cases with one more dose. In 6 that grew an oxide or a nitride, it grew no metal, but nothing else either. For 7 precursors, its temperatures of decomposition were a mean 219 K from the published ones (42% of the absolute temperature; +162 K with its sign), or 120 K (23%; +40 K) if their carbon can become graphite, against 85 K for guessing their median. Many of the published ones are only upper bounds, and one is disputed. On the old cases, which are no test of the changes, it grew the metal in 19 of the 24 that did (RPBE in 4, and rev-vdW-DF2 in 2 if every adsorbate crowds every other), and wrongly in 3 of the 11 that didn't. It was off by 78 K (16%; +58 K) in 18 lowest reported temperatures of growth, against 47 K for guessing, and by 267 K (50%; +255 K) in 8 of decomposition, or 126 K (24%; +37 K) with graphite, against 86 K. Temperatures outside 50 to 650 °C count as those ends, and without graphite 9 of the 15 precursors didn't decompose below 650 °C. Most of the processes that grew the metal burn the ligands of Ru, Rh or Ir, and none confirms the model's growth from a chloride, or of a silicide or an aluminide.", "Against the tabulated enthalpies of 26 whole reactions of 12 precursors (halides, carbonyls and RuO₄), for each molecule of precursor, the mean absolute error was 1.57 eV (47% of the mean size) in rev-vdW-DF2, 1.59 (47%) in r²SCAN+rVV10, 1.94 (57%) in optB88-vdW and 1.76 (52%) in RPBE. Every one was too far uphill in every method, so the methods' spread doesn't show this error. VASP repeated three of them in all but RPBE, and was a further 0.05 to 0.36 eV uphill (2% to 13% of the error). In rev-vdW-DF2, 93 differences between them of over 0.3 eV (5.1 on average) were 15% off, and 95% had the right sign. So rev-vdW-DF2 missed our pass mark (0.5 eV and 15%). For 3 that burn two precursors' ligands, the mean absolute error was 5.53 eV (8.9% of the mean size) in rev-vdW-DF2, 4.46 (7.1%) in r²SCAN+rVV10, 5.67 (9.1%) in optB88-vdW and 4.88 (7.8%) in RPBE. So rev-vdW-DF2 missed our pass mark (the same).", "Against 15 barriers of small molecules on Ru, Rh, Ir and NiAl, derived from measurements (three are those of functionals that match molecular beams, one of them RPBE), the mean absolute error was 0.41 eV (46% of the mean size) in rev-vdW-DF2, 0.50 (55%) in r²SCAN+rVV10, 0.35 (39%) in optB88-vdW and 0.16 (18%) in RPBE. On average rev-vdW-DF2 put the 7 from the gas 0.56 eV (77%) too low, the 5 splittings on the surface 0.29 eV (31%) too low and the 3 recombinations 0.28 eV (22%) too high. In rev-vdW-DF2, 29 differences between them of over 0.2 eV (0.87 on average) were 58% off, and 86% had the right sign. So rev-vdW-DF2 missed our pass mark (0.2 eV and 25%, with differences under 50% off and 85% right in sign). RPBE met it. Trends between faces are barely tested. No measured case had a halogen, a precursor or a large ligand, or was on Mo or a silicide.", "Against 9 binding energies of H, O and small molecules on Ru, Rh and Ir, derived from measurements, the mean absolute error was 0.33 eV (29% of the mean size) in rev-vdW-DF2, 0.49 (43%) in r²SCAN+rVV10, 0.33 (29%) in optB88-vdW and 0.29 (25%) in RPBE. In rev-vdW-DF2, all of them were too strong. RPBE's error is mostly that of NH₃ and two alkanes, which it binds too weakly or not at all. In rev-vdW-DF2, 7 differences between them of over 0.2 eV (0.61 on average) were 25% off, and 100% had the right sign. So rev-vdW-DF2 missed our pass mark (0.2 eV and 25%, with differences under 50% off and 85% right in sign). Trends between faces are barely tested. No measured case had a halogen, a precursor or a large ligand, or was on Mo or a compound."], "this_network": {"fragments": 75, "steps": {"with a saddle": 103, "with no saddle on their lowest proposed path": 1, "with an estimated top": 2}, "layers": 15}, "how_steps_are_given": "Each functional's list is the reaction energy and the barrier (electronic, in eV), and log10 of the rate constant per second at 200, 300 and 400 °C. All are for the bare face, and count from reactants that lie apart, so crowding changes them. A rate is the constant times each reactant's coverage, and a landing's is for one site at its dose's pressure. The bonds and the prefactor are rev-vdW-DF2's, and the prefactor goes with the electronic barrier at 300 °C. The lists of fastest steps rank only scissions, chosen transfers and desorption, and not additions or most other reverse steps, which may be faster.", "cycle": {"simulation": "rev-vdW-DF2's at 400 °C", "outcome": "no growth of IrAl, with solid C favoured", "route": "A closed route for one unit of film, which doesn't run at any useful rate. It's pieced together from the commonest steps in any of that simulation's cycles, with a preference for taking up a co-reactant and for ordinary by-products.", "net": {"reaction": "IrCp(CO)2(g) + 2 Al(CH3)3(g) → IrAl(s) + Al(CH3)2Cp(g) + C2H4(g) + 2 CO(g) + 2 CH4(g)", "electronic energy, and free energy at 200, 300 and 400 °C with each gas at 1 bar, in eV": {"rev-vdW-DF2": [-1.3, -2.89, -3.21, -3.51], "r²SCAN+rVV10": [-1.38, -2.96, -3.28, -3.58], "optB88-vdW": [-1.24, -2.83, -3.15, -3.45], "RPBE": [-1.07, -2.66, -2.98, -3.28]}, "agreement": "The functionals agree on the sign at 300 °C, where they differ by up to 0.30 eV, or 10% of its mean size.", "by_other_methods": {"about": "Enthalpy at 298 K, partly from measurement. The gases and the solid's free atoms are in each method, in Gaussians, with rev-vdW-DF2's vibrations. The atoms condense by their elements' measured enthalpies of sublimation (CRC Handbook, 2000), and a compound forms from its elements in rev-vdW-DF2. It has no spin–orbit coupling, whose lowering of a heavy atom would put deposition further downhill. No rate or simulation uses it. Against the tabulated enthalpies of 12 reductions of gaseous halides and oxides by H₂, the mean absolute error was 0.46 eV (20% of the mean size) in ωB97M-V, 0.55 (23%) in ωB97M(2) and 0.35 (15%) in CCSD(T). So ωB97M-V missed our pass mark (0.5 eV and 15%). On the 26 reactions by which the slabs' methods were checked, the mean absolute error was 0.72 eV (21% of the mean size) in ωB97M-V, 0.85 (25%) in ωB97M(2) and 0.32 (9.4%) in CCSD(T). On the 3 that burn ligands, the mean absolute error was 1.68 eV (2.7% of the mean size) in ωB97M-V, 1.68 (2.7%) in ωB97M(2) and 0.32 (2.1%) in CCSD(T) (on the 1 that gave a value). No scored case had Rh or Ir.", "enthalpy_at_25_°C_eV": {"CCSD(T)": -1.37, "ωB97M-V": -1.52, "ωB97M(2)": -0.71}}}, "doses": [{"dose": "IrCp(CO)2", "sum": "IrCp(CO)2(g) + 2 Al* → IrAl(s) + Al(Cp)* + 2 CO(g)", "steps": [{"step": "IrCp(CO)2(g) → IrCp(CO)2*", "rev-vdW-DF2": [-2.86, 0.0, 3.7, 3.6, 3.6], "r²SCAN+rVV10": [-3.29, 0.0, 3.7, 3.6, 3.6], "optB88-vdW": [-2.76, 0.0, 3.7, 3.6, 3.6], "RPBE": [-1.23, 0.0, 3.7, 3.6, 3.6]}, {"step": "IrCp(CO)2* → Ir(CO)2* + (Cp)*", "note": "Its top is the highest of several saddles.", "rev-vdW-DF2": [-0.11, 0.52, 8.4, 9.2, 9.8], "r²SCAN+rVV10": [-0.05, 0.61, 7.5, 8.5, 9.2], "optB88-vdW": [-0.17, 0.45, 9.1, 9.8, 10.4], "RPBE": [-0.08, 0.89, 4.4, 6.0, 7.1], "bonds_at_the_saddle": "Ir–C 2.75 Å", "log10_prefactor": 13.8}, {"step": "Al* + (Cp)* → Al(Cp)*", "rev-vdW-DF2": [-0.46, 0.7, 5.8, 7.1, 8.0], "r²SCAN+rVV10": [-0.56, 0.77, 5.1, 6.5, 7.5], "optB88-vdW": [-0.6, 0.61, 6.8, 7.9, 8.7], "RPBE": [-1.13, 0.61, 6.9, 8.0, 8.7], "bonds_at_the_saddle": "Al–C 3.20 Å", "log10_prefactor": 13.3}, {"step": "Ir(CO)2* → Ir(CO)* + CO*", "rev-vdW-DF2": [0.03, 0.57, 6.6, 7.6, 8.3], "r²SCAN+rVV10": [0.0, 0.54, 6.9, 7.8, 8.5], "optB88-vdW": [0.04, 0.63, 5.9, 7.1, 7.8], "RPBE": [0.02, 0.74, 4.8, 6.1, 7.0], "bonds_at_the_saddle": "Ir–C 2.59 Å", "log10_prefactor": 12.6}, {"step": "Ir(CO)* → Ir* + CO*", "rev-vdW-DF2": [0.16, 0.66, 5.6, 6.8, 7.7], "r²SCAN+rVV10": [0.14, 0.62, 6.0, 7.2, 8.0], "optB88-vdW": [0.18, 0.73, 4.9, 6.2, 7.2], "RPBE": [0.21, 0.85, 3.6, 5.1, 6.2], "bonds_at_the_saddle": "Ir–C 2.38 Å", "log10_prefactor": 12.6}, {"step": "CO* → CO(g)", "times": "2", "rev-vdW-DF2": [2.19, 2.19, -6.7, -2.8, -0.1], "r²SCAN+rVV10": [2.42, 2.42, -9.0, -4.7, -1.7], "optB88-vdW": [2.11, 2.11, -5.8, -2.0, 0.6], "RPBE": [1.85, 1.85, -3.1, 0.2, 2.5], "log10_prefactor": 16.5}, {"step": "Ir* → Ir(s)", "reaction_energy_eV": {"rev-vdW-DF2": -1.71, "r²SCAN+rVV10": -1.82, "optB88-vdW": -1.55, "RPBE": -1.53}}, {"step": "Ir(s) + Al* → IrAl(s)", "reaction_energy_eV": {"rev-vdW-DF2": -0.97, "r²SCAN+rVV10": -1.13, "optB88-vdW": -0.99, "RPBE": -1.17}}]}, {"dose": "Al(CH3)3", "sum": "Al(Cp)* + 2 Al(CH3)3(g) → Al(CH3)2Cp(g) + 2 Al* + C2H4(g) + 2 CH4(g)", "steps": [{"step": "Al(CH3)3(g) → Al(CH3)3*", "times": "2", "rev-vdW-DF2": [-1.81, 0.0, 5.0, 4.9, 4.9], "r²SCAN+rVV10": [-2.07, 0.0, 5.0, 4.9, 4.9], "optB88-vdW": [-1.77, 0.0, 5.0, 4.9, 4.9], "RPBE": [-0.77, 0.0, 5.0, 4.9, 4.9]}, {"step": "Al(CH3)3* → Al(CH3)2* + CH3*", "times": "2", "note": "Its lowest proposed path had no saddle. Any further barrier is the height of a pose on that path over the lowest one.", "rev-vdW-DF2": [-0.26, 0.0, 13.0, 13.1, 13.1], "r²SCAN+rVV10": [-0.34, 0.0, 13.0, 13.1, 13.1], "optB88-vdW": [-0.17, 0.0, 13.0, 13.1, 13.1], "RPBE": [-0.28, 0.0, 13.0, 13.1, 13.1], "log10_prefactor": 13.1}, {"step": "Al(CH3)2* → Al(CH3)* + CH3*", "times": "2", "rev-vdW-DF2": [-0.39, 0.22, 11.0, 11.3, 11.6], "r²SCAN+rVV10": [-0.37, 0.15, 11.7, 11.9, 12.1], "optB88-vdW": [-0.41, 0.28, 10.4, 10.8, 11.1], "RPBE": [-0.46, 0.29, 10.2, 10.7, 11.0], "bonds_at_the_saddle": "Al–C 3.54 Å", "log10_prefactor": 13.2}, {"step": "Al(CH3)* → Al* + CH3*", "times": "2", "rev-vdW-DF2": [0.83, 1.61, -4.8, -1.8, 0.3], "r²SCAN+rVV10": [0.93, 1.88, -7.7, -4.2, -1.7], "optB88-vdW": [0.87, 1.64, -5.1, -2.0, 0.1], "RPBE": [1.12, 1.93, -8.1, -4.6, -2.1], "bonds_at_the_saddle": "Al–C 2.67 Å", "log10_prefactor": 12.4}, {"step": "Al(Cp)* + CH3* → Al(CH3)(Cp)*", "rev-vdW-DF2": [-0.5, 1.01, 0.4, 2.1, 3.3], "r²SCAN+rVV10": [-0.64, 1.07, -0.2, 1.6, 2.9], "optB88-vdW": [-0.33, 1.13, -0.8, 1.1, 2.5], "RPBE": [0.06, 1.7, -6.9, -3.9, -1.8], "bonds_at_the_saddle": "Al–C 3.39 Å", "log10_prefactor": 11.0}, {"step": "Al(CH3)(Cp)* + CH3* → Al(CH3)2(Cp)*", "rev-vdW-DF2": [0.27, 0.59, 5.8, 6.8, 7.6], "r²SCAN+rVV10": [0.24, 0.5, 6.8, 7.7, 8.3], "optB88-vdW": [0.27, 0.65, 5.2, 6.3, 7.1], "RPBE": [0.41, 0.79, 3.8, 5.1, 6.1], "bonds_at_the_saddle": "Al–C 3.59 Å", "log10_prefactor": 12.1}, {"step": "Al(CH3)2(Cp)* → Al(CH3)2Cp(g)", "rev-vdW-DF2": [3.07, 3.07, -11.1, -5.5, -1.6], "r²SCAN+rVV10": [3.63, 3.63, -17.1, -10.4, -5.8], "optB88-vdW": [2.75, 2.75, -7.8, -2.7, 0.7], "RPBE": [1.2, 1.2, 8.8, 10.9, 12.4], "log10_prefactor": 21.5}, {"step": "CH3* → CH2* + H*", "times": "2", "rev-vdW-DF2": [-0.05, 0.48, 8.1, 8.8, 9.3], "r²SCAN+rVV10": [-0.17, 0.39, 9.1, 9.6, 10.0], "optB88-vdW": [0.07, 0.62, 6.6, 7.6, 8.2], "RPBE": [0.08, 0.59, 7.0, 7.8, 8.5], "bonds_at_the_saddle": "C–H 1.55 Å", "log10_prefactor": 13.0}, {"step": "CH2* → CH* + H*", "rev-vdW-DF2": [-0.15, 0.59, 7.9, 8.8, 9.5], "r²SCAN+rVV10": [-0.21, 0.63, 7.5, 8.5, 9.2], "optB88-vdW": [-0.09, 0.59, 7.9, 8.8, 9.5], "RPBE": [-0.16, 0.7, 6.7, 7.9, 8.7], "bonds_at_the_saddle": "C–H 1.48 Å", "log10_prefactor": 14.0}, {"step": "CH3* + H* → CH4*", "times": "2", "rev-vdW-DF2": [0.08, 0.73, 4.5, 5.8, 6.8], "r²SCAN+rVV10": [0.18, 0.71, 4.7, 6.0, 6.9], "optB88-vdW": [0.0, 0.77, 4.1, 5.5, 6.5], "RPBE": [-0.23, 0.7, 4.7, 6.1, 7.0], "bonds_at_the_saddle": "C–H 1.48 Å", "log10_prefactor": 12.3}, {"step": "CH2* + CH* → CH2CH*", "rev-vdW-DF2": [-0.76, 0.66, 5.4, 6.6, 7.5], "r²SCAN+rVV10": [-0.73, 0.76, 4.3, 5.8, 6.8], "optB88-vdW": [-0.82, 0.57, 6.3, 7.4, 8.1], "RPBE": [-0.75, 0.76, 4.3, 5.8, 6.8], "bonds_at_the_saddle": "C–C 2.37 Å", "log10_prefactor": 12.4}, {"step": "CH2CH* + H* → C2H4*", "rev-vdW-DF2": [-0.05, 0.63, 5.7, 6.9, 7.7], "r²SCAN+rVV10": [0.02, 0.66, 5.5, 6.7, 7.6], "optB88-vdW": [-0.14, 0.66, 5.4, 6.7, 7.5], "RPBE": [-0.14, 0.64, 5.7, 6.9, 7.7], "bonds_at_the_saddle": "C–H 1.52 Å", "log10_prefactor": 12.5}, {"step": "C2H4* → C2H4(g)", "rev-vdW-DF2": [1.34, 1.34, 3.1, 5.4, 7.0], "r²SCAN+rVV10": [1.57, 1.57, 0.6, 3.3, 5.2], "optB88-vdW": [1.24, 1.24, 4.1, 6.3, 7.7], "RPBE": [0.69, 0.69, 10.0, 11.1, 11.9], "log10_prefactor": 17.2}, {"step": "CH4* → CH4(g)", "times": "2", "rev-vdW-DF2": [0.12, 0.12, 11.6, 11.6, 11.6], "r²SCAN+rVV10": [0.14, 0.14, 11.4, 11.5, 11.5], "optB88-vdW": [0.16, 0.16, 11.3, 11.3, 11.4], "RPBE": [-0.05, 0.0, 13.0, 13.1, 12.9], "log10_prefactor": 12.7}]}]}, "competing_reactions": {"fastest_steps_of_each_reactant_and_ligand": {"IrCp(CO)2*": [{"step": "IrCp(CO)2* → IrCp(CO)* + CO*", "rev-vdW-DF2": [-0.61, 0.27, 9.9, 10.4, 10.8], "r²SCAN+rVV10": [-0.66, 0.23, 10.3, 10.7, 11.0], "optB88-vdW": [-0.64, 0.23, 10.3, 10.7, 11.0], "RPBE": [-0.72, 0.19, 10.7, 11.1, 11.4], "bonds_at_the_saddle": "Ir–C 3.10 Å", "log10_prefactor": 12.7}, {"step": "IrCp(CO)2* → Ir(CO)2* + (Cp)*", "values": "as above"}, {"step": "IrCp(CO)2* → Ir(cyclo[CCHCHCHCH])(CO)2* + H*", "rev-vdW-DF2": [-0.27, 0.68, 6.7, 7.7, 8.4], "r²SCAN+rVV10": [-0.24, 0.62, 7.3, 8.2, 8.9], "optB88-vdW": [-0.22, 0.8, 5.5, 6.7, 7.6], "RPBE": [-0.03, 0.9, 4.3, 5.7, 6.8], "bonds_at_the_saddle": "C–H 1.33 Å", "log10_prefactor": 13.7}, {"step": "IrCp(CO)2* → IrCp(CO)2(g)", "rev-vdW-DF2": [2.86, 2.86, -11.2, -6.0, -2.4], "r²SCAN+rVV10": [3.29, 3.29, -15.7, -9.7, -5.5], "optB88-vdW": [2.76, 2.76, -10.0, -5.0, -1.6], "RPBE": [1.23, 1.23, 6.2, 8.4, 9.9], "log10_prefactor": 19.2}], "Al(CH3)3*": [{"step": "Al(CH3)3* → Al(CH3)2* + CH3*", "values": "as above"}, {"step": "Al(CH3)3* → Al(CH3)3(g)", "rev-vdW-DF2": [1.81, 1.81, -1.0, 2.1, 4.3], "r²SCAN+rVV10": [2.07, 2.07, -3.7, -0.1, 2.4], "optB88-vdW": [1.77, 1.77, -0.5, 2.5, 4.7], "RPBE": [0.77, 0.77, 10.0, 11.3, 12.1], "log10_prefactor": 18.1}], "(Cp)*": [{"step": "(Cp)* → cyclo[CCHCHCHCH]* + H*", "rev-vdW-DF2": [0.39, 0.91, 4.9, 6.4, 7.4], "r²SCAN+rVV10": [0.38, 0.91, 4.8, 6.4, 7.4], "optB88-vdW": [0.37, 0.92, 4.7, 6.3, 7.3], "RPBE": [0.34, 0.85, 5.5, 6.9, 7.9], "bonds_at_the_saddle": "C–H 1.57 Å", "log10_prefactor": 14.4}], "CO*": [{"step": "CO* → CO(g)", "values": "as above"}, {"step": "CO* → C* + O*", "rev-vdW-DF2": [1.5, 2.81, -17.1, -12.0, -8.4], "r²SCAN+rVV10": [1.54, 3.0, -19.1, -13.7, -9.8], "optB88-vdW": [1.4, 2.82, -17.2, -12.1, -8.5], "RPBE": [2.09, 3.19, -21.1, -15.4, -11.3], "bonds_at_the_saddle": "C–O 1.79 Å", "log10_prefactor": 12.7}], "CH3*": [{"step": "CH3* → CH2* + H*", "values": "as above"}, {"step": "CH3* → CH3(g)", "rev-vdW-DF2": [2.04, 2.04, -4.9, -1.3, 1.1], "r²SCAN+rVV10": [1.93, 1.93, -3.6, -0.3, 2.0], "optB88-vdW": [1.99, 1.99, -4.3, -0.9, 1.5], "RPBE": [1.58, 1.58, 0.1, 2.8, 4.6], "log10_prefactor": 16.6}]}, "the_precursor_alone": {"about": "One dose and purge of the precursor on the clean face at 400 °C, in rev-vdW-DF2's simulation.", "gases_given_off_less_taken_up_per_nm2": {"CO(g)": 7.9, "H2(g)": 5.1, "IrCp(CO)2(g)": -3.9}, "left_on_each_nm2": {"CCHCHCC*": 2.3, "CCHCHCHC*": 1.6, "Ir*": 0.065}, "one_of_its_routes": "IrCp(CO)2(g) → Ir(s) + CCHCHCHC* + 2 CO(g) + H2(g)", "steps": [{"step": "IrCp(CO)2(g) → IrCp(CO)2*", "values": "as above"}, {"step": "IrCp(CO)2* → IrCp(CO)* + CO*", "values": "as above"}, {"step": "IrCp(CO)* → Ir(Cp)* + CO*", "rev-vdW-DF2": [-0.34, 0.12, 11.3, 11.5, 11.7], "r²SCAN+rVV10": [-0.4, 0.07, 11.7, 11.9, 12.0], "optB88-vdW": [-0.34, 0.12, 11.2, 11.5, 11.6], "RPBE": [-0.52, 0.08, 11.7, 11.9, 12.0], "bonds_at_the_saddle": "Ir–C 2.65 Å", "log10_prefactor": 12.5}, {"step": "Ir(Cp)* → Ir(cyclo[CCHCHCHCH])* + H*", "rev-vdW-DF2": [0.19, 1.12, 1.3, 3.1, 4.4], "r²SCAN+rVV10": [0.12, 1.07, 1.8, 3.6, 4.8], "optB88-vdW": [0.33, 1.28, -0.4, 1.7, 3.2], "RPBE": [0.43, 1.35, -1.2, 1.1, 2.7], "bonds_at_the_saddle": "C–H 1.41 Å", "log10_prefactor": 13.0}, {"step": "Ir(cyclo[CCHCHCHCH])* → Ir* + cyclo[CCHCHCHCH]*", "rev-vdW-DF2": [1.21, 1.31, -0.3, 2.1, 3.8], "r²SCAN+rVV10": [1.41, 1.52, -2.5, 0.3, 2.2], "optB88-vdW": [1.07, 1.19, 1.0, 3.2, 4.7], "RPBE": [1.3, 1.43, -1.5, 1.1, 2.9], "bonds_at_the_saddle": "Ir–C 2.63 Å", "log10_prefactor": 13.7}, {"step": "cyclo[CCHCHCHCH]* → cyclo[CCCHCHCH]* + H*", "rev-vdW-DF2": [-0.34, 0.47, 9.2, 9.9, 10.4], "r²SCAN+rVV10": [-0.44, 0.41, 9.9, 10.5, 10.9], "optB88-vdW": [-0.32, 0.5, 8.9, 9.7, 10.2], "RPBE": [-0.32, 0.5, 9.0, 9.7, 10.2], "bonds_at_the_saddle": "C–H 1.43 Å", "log10_prefactor": 14.1}, {"step": "cyclo[CCCHCHCH]* → CCHCHCHC*", "rev-vdW-DF2": [-0.34, 0.81, 4.7, 6.2, 7.2], "r²SCAN+rVV10": [-0.4, 0.86, 4.3, 5.8, 6.9], "optB88-vdW": [-0.27, 0.81, 4.8, 6.2, 7.2], "RPBE": [-0.35, 0.87, 4.1, 5.7, 6.8], "bonds_at_the_saddle": "C–C 2.25 Å", "log10_prefactor": 13.3}, {"step": "CO* → CO(g)", "times": "2", "values": "as above"}, {"step": "2 H* → H2*, with no saddle by assumption", "note": "Many starts of H2* fell apart as they relaxed on the learned potential PET-MAD, so the simulation lets it split and rejoin with no saddle, beside any path that has one. DFT didn't test that.", "reaction_energy_eV": {"rev-vdW-DF2": 1.2, "r²SCAN+rVV10": 1.43, "optB88-vdW": 1.09, "RPBE": 1.04}}, {"step": "H2* → H2(g)", "rev-vdW-DF2": [0.04, 0.04, 11.7, 11.6, 11.5], "r²SCAN+rVV10": [0.04, 0.04, 11.7, 11.6, 11.5], "optB88-vdW": [0.06, 0.06, 11.5, 11.5, 11.4], "RPBE": [-0.01, 0.0, 12.2, 12.0, 11.9], "log10_prefactor": 11.9}, {"step": "Ir* → Ir(s)", "values": "as above"}]}, "by_thermodynamics": {"about": "Each reactant's most favourable overall reaction by itself or with the film, whatever its rate, among the calculated solids and this network's gases, by rev-vdW-DF2's free energy at 300 °C.", "IrCp(CO)2": {"reaction": "4/3 IrAl(s) + IrCp(CO)2(g) → 2/3 Al2O3(s) + 7/3 Ir(s) + 23/4 C(s) + 5/4 CH4(g)", "electronic energy, and free energy at 200, 300 and 400 °C with each gas at 1 bar, in eV": {"rev-vdW-DF2": [-8.05, -7.51, -7.39, -7.27], "r²SCAN+rVV10": [-8.5, -7.96, -7.85, -7.73], "optB88-vdW": [-8.4, -7.86, -7.74, -7.62], "RPBE": [-5.38, -4.83, -4.72, -4.6]}, "agreement": "The functionals agree on the sign at 300 °C, where they differ by up to 3.13 eV, or 45% of its mean size."}, "Al(CH3)3": {"reaction": "1/2 IrAl(s) + Al(CH3)3(g) → 1/2 IrAl3(s) + 3/4 C(s) + 9/4 CH4(g)", "electronic energy, and free energy at 200, 300 and 400 °C with each gas at 1 bar, in eV": {"rev-vdW-DF2": [-1.64, -1.99, -2.07, -2.14], "r²SCAN+rVV10": [-1.73, -2.08, -2.16, -2.23], "optB88-vdW": [-1.52, -1.87, -1.94, -2.01], "RPBE": [-1.53, -1.87, -1.95, -2.02]}, "agreement": "The functionals agree on the sign at 300 °C, where they differ by up to 0.22 eV, or 11% of its mean size."}}, "decomposition_in_the_gas": {"method": "Single points in Gaussian bases in our DFT code, on PBE0-D3(BJ) structures, for the single steps that a search with the learned potential OrbMol-v2 found likeliest. Saddles have transition-state theory's rates, and bonds that break without one a ceiling, from rejoining at every collision. The rates are for 10 Pa of the vapour in 100 Pa of N2, and are forward ones alone, so less is lost where the products rejoin. Surfaces, chains and routes of several steps aren't counted, and can be far faster. Against 5 measured rates of silanes' and aluminium alkyls' eliminations at high pressure, the rates were off by a mean factor of 18.1 in ωB97M-V, 19.8 in PBE0-D3(BJ) and 86.0 in r²SCAN-D4. As free-energy barriers, in ωB97M-V, 8 differences between them of over 0.2 eV (0.68 on average) were 29% off, and 100% had the right sign. So ωB97M-V missed our pass mark (tenfold, with differences under 50% off and 85% right in sign). No transition metal's rate was checked, nor the slowing at low pressure. These rates aren't in the simulation.", "IrCp(CO)2": {"fastest_at_400_°C": "IrCp(CO)2 → IrCp(CO) + CO", "doubts": ["Some of these results are doubtful; see the notes after them."], "log10 of a ceiling on the calculated channels' forward rate per second at 200, 300 and 400 °C": {"ωB97M-V": [-11.3, -6.1, -2.4], "PBE0-D3(BJ)": [-14.3, -8.5, -4.5], "r²SCAN-D4": [-14.4, -8.6, -4.6], "ωB97M(2)": [-14.0, -8.3, -4.4], "CCSD(T)": [-12.7, -7.2, -3.4]}, "notes_on_the_results": {"doubts": ["The fastest channel, IrCp(CO)2 → IrCp(CO) + CO, needs a change of spin, so its real rate may be lower by many powers of ten."]}}, "Al(CH3)3": {"fastest_at_400_°C": "Al(CH3)3 → Al(CH3)2 + CH3", "log10 of a ceiling on the calculated channels' forward rate per second at 200, 300 and 400 °C": {"ωB97M-V": [-21.6, -14.8, -9.9], "PBE0-D3(BJ)": [-18.9, -12.6, -8.1], "r²SCAN-D4": [-17.6, -11.4, -7.1], "ωB97M(2)": [-21.1, -14.3, -9.6], "CCSD(T)": [-20.3, -13.7, -9.0]}}}}, "simulated_growth": {"about": "Simulated every 25 °C. Growth is the metal's atoms a nm² in the last cycle, and counts from 0.15. It's unlimited, as in chemical vapour deposition, if it's over 30 or if a dose of the precursor by itself still deposits over a quarter as much after 200 to 1,900 s of it, on the shared steps, which lack any traps or routes that this cycle's add. That deposit may then still be changing, by tenfold or more. What one reactant deposits otherwise is named at about that share, and etching is a net loss of the metal. Such rates assume an endless supply of gas. Self-limited growth needn't be saturated, since the cycle may clear the residues that stop a reactant by itself. A window is where growth is self-limited, the metal's share of the deposit is within 9 at.% of the film's, the precursor doesn't go on depositing with its residues, and no foreign solid is named. One is named only if it's favoured at the end of every dose (in unlimited growth, of the precursor's), among the elements and the incomplete set of compounds, nearly all binary, that were calculated. The face also has to hold over one atom a nm² of each of its foreign elements, even if only in whole ligands, so a solid may be favoured within a window too. Of several, the one that gains most for each of its atoms is named, though another may be more stable. Where the cycles swing, and no solid passes that test in all of them, one that passes it in over half of them is named. All four functionals put every checked deposition from a halide, a carbonyl or RuO4 too far uphill, by about half of its enthalpy's mean size, so a lack of growth, or etching, may be false even where they agree.", "doubt": "The precursor's carbon has no sink in the model's main runs, so any that stays shuts the face, and limits the growth by assumption. A lack of deposition by the precursor alone, or a window's upper end, is therefore no sign that it's stable. In the other limit, if its carbon can also become graphite with no barrier, which may be too easy, the precursor alone first goes on depositing at 475 °C in rev-vdW-DF2. Only bare C atoms and chains become graphite, so any other fragments can jam the face, and delay that by over 100 K.", "rev-vdW-DF2": {"outcomes": {"50 to 100 °C": "no growth of IrAl", "125 to 275 °C": "no growth of IrAl, with solid C favoured", "300 °C": "no growth of IrAl, with solid C favoured; the co-reactant by itself, from the clean face, goes on depositing its own metal", "325 to 525 °C": "no growth of IrAl, with solid C favoured", "550 to 575 °C": "no growth of IrAl, with solid C favoured; the co-reactant by itself, from the clean face, goes on depositing its own metal", "600 to 650 °C": "the cycles deposit an excess of the co-reactant's metal, with solid C favoured; the co-reactant by itself, from the clean face, goes on depositing its own metal"}, "°C": [100, 150, 200, 250, 300, 350, 400], "Ir in a cycle": [0, 0, 0, 0, 0, 0, 0], "Al in a cycle": [0, 0, 0, 0.014, 0, 0.0054, 0.049], "Ir from the precursor alone, with no sink for its carbon": [0.0068, 0.026, 0, 0, 0, 0, 0], "Ir from the precursor alone, if its residues can form solids, and its carbon graphite, with no barrier": [0.0068, 0.026, 0, 0, 0, 0, 0], "atoms from Al(CH3)3 alone, in one dose after a long exposure of the clean face": [0, 0, 0, 0.024, 0.32, 0, 0], "still_changing_in_the_last_cycle": "250, 425 to 500 and 550 °C", "C left in broken ligands by its first dose": [6.7, 7.5, 14, 20, 20, 20, 20], "at_400_°C_where_the_cycles_give_no_growth": {"left_on_each_nm2": {"Al(CH3)*": 6.0, "Al*": 5.7, "CCHCHCC*": 3.8, "CCHCHCHC*": 0.11}}}, "r²SCAN+rVV10": {"outcomes": {"50 to 175 °C": "no growth of IrAl", "200 to 350 °C": "no growth of IrAl, with solid C favoured", "375 to 400 °C": "no growth of IrAl, with solid C favoured; the co-reactant by itself, from the clean face, goes on depositing its own metal", "425 to 500 °C": "no growth of IrAl, with solid C favoured", "525 to 575 °C": "no growth of IrAl, with solid C favoured; the co-reactant by itself, from the clean face, goes on depositing its own metal", "600 to 650 °C": "the cycles deposit an excess of the co-reactant's metal, with solid C favoured; the co-reactant by itself, from the clean face, goes on depositing its own metal"}, "°C": [100, 150, 200, 250, 300, 350, 400], "Ir in a cycle": [0, 0, 0, 0, 0, 0, 0], "Al in a cycle": [0, 0, 0, 0, 0.0099, 0.066, 0.037], "Ir from the precursor alone, with no sink for its carbon": [0, 0, 0.028, 0, 0, 0, 0], "Ir from the precursor alone, if its residues can form solids, and its carbon graphite, with no barrier": [0, 0, 0.028, 0, 0, 0, 0], "atoms from Al(CH3)3 alone, in one dose after a long exposure of the clean face": [0, 0, 0, 0, 0, 0.082, 1.0], "still_changing_in_the_last_cycle": "200, 350 to 450 and 525 to 600 °C", "where_the_layer_swings_from_cycle_to_cycle_so_that_the_last_ones'_mean_is_given": "650 °C", "C left in broken ligands by its first dose": [4.0, 6.2, 10, 15, 20, 20, 20], "at_400_°C_where_the_cycles_give_no_growth": {"left_on_each_nm2": {"Al*": 16, "Al(CH3)*": 6.9, "CCHCHCHC*": 2.0, "CCHCHCC*": 1.9}, "most_limiting_step": "cyclo[CCHCHCHCH]* + H* → (Cp)*, in the dose and purge of Al(CH3)3. Its barrier on the bare face is 0.54 eV. Made ten times faster both ways, it raises the growth a few cycles later from 6.5e-08 to 4.2e-06, the most of 4 tried that pile up no residue. Over the last 20 of 200 more cycles the mean growth is 0.0092 with that haste, and about 0 without."}}, "optB88-vdW": {"outcomes": {"50 to 75 °C": "no growth of IrAl", "100 to 525 °C": "no growth of IrAl, with solid C favoured", "550 to 600 °C": "no growth of IrAl, with solid C favoured; the co-reactant by itself, from the clean face, goes on depositing its own metal", "625 to 650 °C": "the cycles deposit an excess of the co-reactant's metal, with solid C favoured; the co-reactant by itself, from the clean face, goes on depositing its own metal"}, "°C": [100, 150, 200, 250, 300, 350, 400], "Ir in a cycle": [0, 0, 0, 0, 0, 0, 0], "Al in a cycle": [0, 0, 0, 0, 0, 0.0071, 0.038], "Ir from the precursor alone, with no sink for its carbon": [0.009, 0.011, 0, 0, 0, 0, 0], "Ir from the precursor alone, if its residues can form solids, and its carbon graphite, with no barrier": [0.009, 0.011, 0, 0, 0, 0, 0], "still_changing_in_the_last_cycle": "125, 450 to 475, 525 and 575 to 625 °C", "C left in broken ligands by its first dose": [3.5, 3.7, 16, 20, 20, 20, 20], "at_400_°C_where_the_cycles_give_no_growth": {"left_on_each_nm2": {"Al(CH3)*": 5.9, "Al*": 4.0, "CCHCHCC*": 3.9}}}, "RPBE": {"outcomes": {"50 to 75 °C": "no growth of IrAl, with solid C favoured", "100 °C": "no growth of IrAl", "125 to 500 °C": "no growth of IrAl, with solid C favoured", "525 to 575 °C": "no growth of IrAl, with solid C favoured; the co-reactant by itself, from the clean face, goes on depositing its own metal", "600 to 650 °C": "the cycles deposit an excess of the co-reactant's metal, with solid C favoured; the co-reactant by itself, from the clean face, goes on depositing its own metal"}, "°C": [100, 150, 200, 250, 300, 350, 400], "Ir in a cycle": [0, 0, 0, 0, 0, 0, 0], "Al in a cycle": [0, 0, 0, 0, 0, 0.013, 0.029], "Ir from the precursor alone, with no sink for its carbon": [0, 0, 0.028, 0, 0, 0, 0], "Ir from the precursor alone, if its residues can form solids, and its carbon graphite, with no barrier": [0, 0, 0.028, 0, 0, 0, 0.068], "still_changing_in_the_last_cycle": "350 to 400 and 450 °C", "C left in broken ligands by its first dose": [0, 0.1, 1.2, 7.5, 12, 12, 12], "at_400_°C_where_the_cycles_give_no_growth": {"left_on_each_nm2": {"Al*": 12, "Al(CH3)*": 5.6, "CCHCHCC*": 3.0, "CCHCHCHC*": 0.47}}}, "rev-vdW-DF2, if every adsorbate crowds every other": {"50 °C": "no growth of IrAl", "75 to 425 °C": "no growth of IrAl, with solid C favoured", "450 to 475 °C": "no growth of IrAl, with solid C favoured; the co-reactant by itself, from the clean face, goes on depositing its own metal", "500 to 650 °C": "no growth of IrAl, with solid C favoured"}}, "one_simulated_cycle": {"about": "Cycle 100 of rev-vdW-DF2's simulation at 400 °C, on each nm². Only the largest amounts are given.", "doses": [{"dose": "IrCp(CO)2", "gases_given_off_less_taken_up": {"CH3(g)": 0.038}, "left_after_its_purge": {"Al(CH3)*": 6.0, "Al*": 5.7, "CCHCHCC*": 3.8, "CCHCHCHC*": 0.11}, "change_in_solids": {}}, {"dose": "Al(CH3)3", "gases_given_off_less_taken_up": {"CH3(g)": 0.12, "Al(CH3)3(g)": -0.053}, "left_after_its_purge": {"Al(CH3)*": 6.0, "Al*": 5.7, "CCHCHCC*": 3.8, "CCHCHCHC*": 0.11}, "change_in_solids": {}}]}, "simulated_window_up_to_400_°C": {"rev-vdW-DF2": "none", "r²SCAN+rVV10": "none", "optB88-vdW": "none", "RPBE": "none", "agreement": "No functional has one.", "rev-vdW-DF2, if every adsorbate crowds every other": "none"}}